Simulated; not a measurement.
{"material": "amorphous Zr₄₈Al₃₂Hf₂₀ oxide", "family": "amorphous high-κ oxides", "design": {"base": "Zr", "second": "Hf", "second_percent": 20, "third": "Al", "third_percent": 32, "fourth": null, "fourth_percent": 0, "nitrogen": 0}, "nominal_atomic_percent": {"Al": 11.27, "Hf": 7.04, "O": 64.79, "Zr": 16.9}, "method": "One cell of this glass, which learned potentials quenched from the melt and DFT then relaxed. One cell's values scatter about the glass's. Springs kept the hot anions from pairing. So fast a quench leaves more disorder than a real glass has, and the composition may really crystallise or unmix. VASP then calculated the cells in r²SCAN+rVV10 at one k-point, without spin. A cell counts as relaxed if no force is over 0.15 eV/Å. A learned potential proposes how the ions follow a strain or a field, and directions in which it slides are pinned. That can leave one cell's modulus a fifth too high. The moduli are Voigt's averages, an upper bound. Neighbours are counted within 1.32 times the cation's usual distance to its three nearest anions, and their means are over the cations. The mean bond length averages each kind of bond's median. The formation energy is from the elements' crystals and molecules, whose runs had their own cutoff and k-meshes, with no correction. The electrons' responses are plain r²SCAN's. The spectrum is of independent electrons on a finer mesh, with the empty bands raised by HSE06's shift. Tauc's line is fitted where α is 30,000 to 200,000 per cm, and no gap is given where it ends well below the cells' lowest transitions. The index is at 633 nm, from ε∞ in a finite field, with that spectrum's dispersion.", "check_against_measurements": {"summary": "Against measurements on dense films and bulk glasses of oxides and oxynitrides, this method's mean error, and its root-mean-square error in a change, were: density 1% low and 5% (45 cases); Young's modulus 18% low and 21% (29 cases); index 1% high and 3% (34 cases); dielectric constant κ 3% low and 37% (76 cases); Tauc gap 13% low and 23% (31 cases, and 1 with no value). Over amorphous materials of all sorts, they were 1% high and 2% for 50 bond lengths, and 1% high and 13% for 53 coordination numbers. No formation energy or thermal conductivity was compared.", "properties": {"density": {"bar": "met", "least_change_taken_as_resolved": "12%"}, "Young's modulus": {"bar": "missed, with an error in a change of 21% (23% among films), against a bar of 11% and 64% for predicting no change", "least_change_taken_as_resolved": "26%"}, "refractive index": {"bar": "missed, with an error in a change of 4.1% among films, against a bar of 3.5% and 19% for predicting no change", "least_change_taken_as_resolved": "7%"}, "dielectric constant κ": {"bar": "missed, with an error in a change of 37% (45% among films), against a bar of 15% and 90% for predicting no change", "least_change_taken_as_resolved": "57%"}, "Tauc gap": {"bar": "missed, with an error in a change of 23%, against a bar of 9% and 39% for predicting no change", "least_change_taken_as_resolved": "26%"}, "mean bond length": {"bar": "missed, with an error in a change of 2.7% among films, against a bar of 2% and 22% for predicting no change", "least_change_taken_as_resolved": "4%"}, "mean coordination number": {"bar": "missed, with an error in a change of 13% (15% among films), against a bar of 10% and 69% for predicting no change", "least_change_taken_as_resolved": "17%"}}}, "known_limit": "In the comparison with measurements, five of nine films with much La or Zr had a calculated κ of 1.6 to 1.8 times the measured one, though two of LaLuO₃ had a third too little. So a rise in κ that comes from adding either may not be real.", "atoms_in_the_cell": {"Al": 12, "Hf": 7, "O": 66, "Zr": 17}, "density_g_per_cm3": 5.822, "youngs_modulus_gpa": 150.432, "mean_coordination": 6.167, "mean_bond_length_angstrom": 2.059, "formation_energy_ev_per_atom": -3.551, "static_dielectric_constant": 21.114, "refractive_index": 2.049, "tauc_gap_ev": 5.463, "bulk_modulus_gpa": 136.457, "shear_modulus_gpa": 57.144, "electronic_dielectric_constant": 4.078, "hse06_gap_between_levels_at_gamma_ev": 5.374, "failures": [], "structure_from_the_learned_potential": {"cubic_cell_side_angstrom": 10.613, "positions_angstrom": {"Al": [[1.912, 8.904, 1.822], [0.782, 2.714, 8.14], [3.8, 6.26, 2.396], [0.17, 3.609, 0.689], [4.353, 0.794, 9.9], [8.7, 2.305, 10.283], [7.283, 5.27, 6.802], [4.901, 7.033, 7.139], [1.095, 5.397, 4.285], [4.051, 4.994, 4.694], [1.898, 10.524, 9.863], [10.297, 5.128, 6.364]], "Hf": [[9.876, 0.18, 8.278], [2.588, 5.113, 7.626], [4.805, 8.898, 1.609], [3.41, 2.014, 5.834], [4.913, 10.065, 7.258], [6.596, 2.937, 5.039], [7.345, 4.295, 1.233]], "O": [[2.006, 1.872, 4.393], [10.463, 6.838, 9.15], [6.506, 8.59, 0.251], [3.445, 0.036, 5.829], [4.176, 8.337, 6.127], [0.523, 4.509, 7.834], [5.522, 4.64, 0.473], [4.634, 2.563, 9.519], [4.513, 3.342, 4.835], [2.679, 5.227, 3.631], [0.945, 1.177, 9.011], [6.99, 1.962, 0.391], [1.382, 8.513, 5.721], [3.448, 10.307, 2.786], [9.266, 0.53, 0.104], [1.683, 3.154, 1.334], [9.717, 6.915, 6.451], [6.02, 8.657, 3.361], [6.455, 6.797, 6.202], [2.303, 7.014, 8.371], [7.616, 0.127, 2.174], [0.81, 7.658, 1.165], [9.415, 10.409, 4.228], [2.929, 5.577, 1.058], [5.256, 0.112, 0.734], [9.22, 8.563, 2.356], [7.606, 6.372, 8.348], [3.047, 8.705, 0.409], [6.321, 3.805, 7.035], [4.025, 5.633, 6.287], [5.907, 0.381, 8.941], [2.364, 4.543, 9.555], [8.118, 6.063, 0.22], [5.794, 8.318, 8.172], [1.094, 10.385, 1.055], [0.086, 1.554, 2.795], [10.547, 1.697, 6.822], [1.381, 5.823, 5.993], [8.334, 2.024, 5.058], [0.096, 5.342, 0.508], [5.04, 6.955, 1.225], [1.068, 9.355, 3.387], [4.076, 2.489, 2.032], [5.951, 1.024, 4.125], [10.577, 4.083, 4.844], [9.142, 3.25, 1.242], [10.598, 6.58, 3.589], [2.446, 3.007, 7.247], [8.326, 9.381, 8.862], [7.968, 5.813, 2.631], [6.769, 9.85, 6.247], [3.438, 10.399, 8.728], [7.308, 4.858, 5.002], [9.74, 9.401, 6.761], [0.732, 9.393, 8.954], [4.734, 6.035, 8.673], [3.209, 7.862, 2.901], [5.07, 5.897, 3.616], [5.293, 1.554, 6.777], [8.845, 4.536, 7.173], [10.237, 3.154, 9.644], [7.702, 3.829, 9.656], [2.891, 1.159, 0.203], [8.148, 8.166, 4.856], [6.704, 3.277, 2.898], [8.259, 1.476, 8.663]], "Zr": [[1.75, 6.571, 10.36], [7.818, 8.295, 7.163], [5.883, 1.563, 2.171], [7.323, 10.082, 4.221], [10.297, 2.017, 4.811], [10.219, 8.479, 4.609], [9.616, 6.747, 1.697], [6.392, 2.454, 8.504], [2.199, 1.373, 2.261], [0.629, 7.92, 7.585], [9.272, 5.184, 9.128], [7.275, 10.37, 10.368], [9.807, 10.528, 2.038], [2.965, 9.108, 4.622], [6.882, 6.687, 4.064], [6.097, 6.709, 9.994], [3.603, 3.687, 0.355]]}}, "structure_relaxed_by_dft": {"cubic_cell_side_angstrom": 10.603, "positions_angstrom": {"Al": [[1.928, 8.899, 1.828], [0.786, 2.731, 8.138], [3.812, 6.241, 2.394], [0.17, 3.614, 0.698], [4.358, 0.789, 9.893], [8.695, 2.31, 10.27], [7.281, 5.267, 6.786], [4.893, 7.013, 7.133], [1.084, 5.371, 4.247], [4.032, 4.977, 4.684], [1.887, 10.539, 9.854], [10.289, 5.115, 6.339]], "Hf": [[9.867, 0.191, 8.269], [2.583, 5.115, 7.619], [4.819, 8.882, 1.619], [3.42, 2.006, 5.838], [4.895, 10.04, 7.259], [6.603, 2.965, 5.003], [7.337, 4.309, 1.231]], "O": [[2.0, 1.845, 4.401], [10.446, 6.841, 9.167], [6.498, 8.586, 0.251], [3.448, 0.025, 5.817], [4.168, 8.319, 6.135], [0.52, 4.523, 7.823], [5.515, 4.618, 0.47], [4.636, 2.553, 9.509], [4.516, 3.329, 4.827], [2.674, 5.2, 3.6], [0.944, 1.195, 9.002], [6.99, 1.954, 0.378], [1.382, 8.48, 5.728], [3.43, 10.274, 2.75], [9.265, 0.544, 0.101], [1.683, 3.151, 1.336], [9.714, 6.905, 6.438], [6.0, 8.691, 3.379], [6.445, 6.791, 6.189], [2.287, 7.01, 8.365], [7.614, 0.142, 2.191], [0.803, 7.671, 1.173], [9.428, 10.407, 4.231], [2.958, 5.57, 1.043], [5.251, 0.113, 0.738], [9.21, 8.568, 2.364], [7.595, 6.361, 8.328], [3.054, 8.636, 0.414], [6.327, 3.794, 7.0], [4.022, 5.618, 6.277], [5.904, 0.371, 8.935], [2.347, 4.518, 9.54], [8.102, 6.067, 0.207], [5.776, 8.295, 8.175], [1.104, 10.372, 1.048], [0.085, 1.56, 2.783], [10.518, 1.71, 6.827], [1.391, 5.774, 5.953], [8.306, 1.977, 5.054], [0.112, 5.346, 0.546], [5.076, 6.937, 1.253], [1.074, 9.35, 3.387], [4.071, 2.487, 2.04], [5.928, 1.041, 4.123], [10.55, 4.06, 4.817], [9.126, 3.257, 1.237], [10.577, 6.571, 3.585], [2.438, 3.008, 7.234], [8.32, 9.374, 8.856], [7.944, 5.825, 2.62], [6.754, 9.844, 6.258], [3.43, 10.382, 8.733], [7.337, 4.873, 4.983], [9.731, 9.398, 6.754], [0.723, 9.402, 8.955], [4.713, 6.015, 8.662], [3.208, 7.837, 2.906], [5.069, 5.877, 3.625], [5.257, 1.542, 6.799], [8.841, 4.536, 7.161], [10.227, 3.169, 9.636], [7.695, 3.828, 9.64], [2.896, 1.166, 0.202], [8.139, 8.181, 4.851], [6.696, 3.285, 2.889], [8.254, 1.475, 8.651]], "Zr": [[1.77, 6.586, 10.372], [7.809, 8.29, 7.162], [5.881, 1.562, 2.169], [7.326, 10.115, 4.244], [10.286, 1.988, 4.804], [10.211, 8.467, 4.614], [9.6, 6.756, 1.682], [6.385, 2.452, 8.485], [2.201, 1.375, 2.267], [0.608, 7.919, 7.597], [9.269, 5.178, 9.105], [7.274, 10.37, 10.365], [9.807, 10.519, 2.033], [2.953, 9.089, 4.626], [6.869, 6.707, 4.054], [6.087, 6.71, 9.981], [3.593, 3.67, 0.344]]}}, "run_times": ["melt and quench on the learned potential PET-MAD-S 1.6 (with VASP's single points, to correct its pressure), 6 runs (97 to 102 atoms): 3,259 to 6,197 s each on 4 vCPUs (AMD EPYC, Intel Xeon).", "r²SCAN+rVV10 relaxation in VASP, 6 runs (97 to 102 atoms): 279 to 455 s each on 16 vCPUs (AMD EPYC).", "r²SCAN response to a field in VASP, 4 runs (97 to 102 atoms): 708 to 1,761 s each on 16 vCPUs (AMD EPYC, Intel Xeon).", "r²SCAN+rVV10 force constants in VASP, 4 runs (97 to 102 atoms): 437 to 647 s each on 16 vCPUs (AMD EPYC, Intel Xeon).", "r²SCAN+rVV10 elastic constants in VASP, 6 runs (97 to 102 atoms): 722 to 1,488 s each on 16 vCPUs (AMD EPYC, Intel Xeon).", "HSE06 levels in VASP, 4 runs (97 to 102 atoms): 167 to 278 s each on 16 vCPUs (AMD EPYC, Intel Xeon).", "r²SCAN optical spectrum in VASP, 4 runs (97 to 102 atoms): 514 to 1,054 s each on 16 vCPUs (AMD EPYC, Intel Xeon)."]}